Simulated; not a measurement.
{"formula": "Sr2ScGaS5", "space_group": "Cmc2_1", "property": "point defect", "of": {"defect": "Ga on Sc's site"}, "method": {"name": "r²SCAN supercell at one k-point, searched from several starting structures in PBEsol, corrected for its size, and set against HSE06's band edges", "program": "VASP 6.6.1, with our DFT code for the band edges and the permittivity, and pydefect 0.10.1 for the correction", "known_error": "This sort of defect wasn't checked systematically, but donors' levels deeper than 0.1 eV were 0.4 eV from measured ones on average, and anion vacancies' 0.6 eV, and localised holes were up to 0.8 eV too deep; formation energies were 0.5 eV off for Schottky and Frenkel pairs, nearly all in halides, and a like calculation of neutral oxygen vacancies was 0.8 eV off."}, "notes": ["Charges from +2 to −2 were calculated, in a supercell of 54 atoms whose images lie 10.5 Å apart. There, at one mean-value k-point, away from Γ, VASP relaxed 20 defect structures with PBEsol, and then, with r²SCAN, the best at each charge that the defect held. A relaxation stops, often at its first step in the second functional, once it is predicted to gain under 4 meV more in the first or 8 meV in the second, and that gain is counted. One that runs out of steps may have up to 50 meV left. The size correction (after Kumagai and Oba) uses a static permittivity of 12.9 to 14.4 by axis.", "The remaining notes are on the crystal's structure and ground state.", "The gap in r²SCAN is typically 20 to 30% too narrow, by our tests."], "caution": "Some of these results are doubtful; see the notes after them.", "values": {"host_band_gap_eV": 2.93, "stable_charges": [2, 1, 0, -1, -2], "transition_levels": [{"charges": "+2/+1", "above_valence_band_eV": null, "below_conduction_band_eV": null}, {"charges": "+1/0", "above_valence_band_eV": 0.46, "below_conduction_band_eV": 2.47, "kind": "hole localised at the defect"}, {"charges": "0/-1", "above_valence_band_eV": 2.56, "below_conduction_band_eV": 0.37}, {"charges": "-1/-2", "above_valence_band_eV": 2.8, "below_conduction_band_eV": 0.13}], "formation_energy_with_fermi_level_at_valence_band_top_eV": {"+2": 0.2, "+1": 0.4, "0": 0.86, "-1": 3.42, "-2": 6.22}, "formation_energy_with_fermi_level_in_mid_gap_eV": 0.86, "growth_for_these_energies": {"favours_the_defect": "most", "chemical_potentials_from_elements_at_0_K_eV": {"Ga": -2.36, "Sc": -5.63}, "in_equilibrium_with": ["the phases into which the crystal would decompose, in its place", "solid SrGa₂S₄ from the Materials Project", "solid SrSc₂S₄ from the Materials Project"]}, "unpaired_electrons": {"+2": 0, "+1": 1, "0": 0, "-1": 1, "-2": 0}, "capture_of_a_carrier": {"charge_before": 1, "captures": "electron", "zero_phonon_line_eV": 2.47, "relaxation_energy_eV": 1.07, "mean_phonon_energy_meV": 25, "huang_rhys_factor": null, "classical_barrier_to_nonradiative_capture_eV": 0.46, "emission_peak_if_radiative_eV": 1.4, "emission_width_at_300_K_eV": 0.57}}, "structure": {"cell": {"a": 3.861, "b": 17.436, "c": 12.265}, "sites": [["Sr", "4a", 0, 0.1177, 0], ["Sr", "4a", 0, 0.1299, 0.3634], ["Sc", "4a", 0, 0.2101, 0.6566], ["Ga", "4a", 0, 0.4404, 0.2476], ["S", "4a", 0, 0.0502, 0.6421], ["S", "4a", 0, 0.2919, 0.0191], ["S", "4a", 0, 0.3131, 0.3046], ["S", "4a", 0, 0.3509, 0.678], ["S", "4a", 0, 0.4989, 0.9062]], "relaxed_in": "r²SCAN", "starting_structure": "a calculated one from the Alexandria database"}, "ground_state": {"method": "r²SCAN", "program": "our DFT code", "energy_above_hull_meV_per_atom": 13, "magnetic_order": "none"}, "notes_on_the_results": {"notes": ["Aligned by the mean electrostatic potential, HSE06's valence-band top lies 0.39 eV below r²SCAN's, and its conduction-band bottom 0.26 eV above r²SCAN's, whose gap is 2.29 eV with the supercell's settings. Unless it is said below, a deep level stays put while those edges move, so its depth changes by that edge's shift.", "The level (+2/+1) isn't settled, since if the localised hole comes out too deep, it comes out too near the valence band. The crossing (+2/0) doesn't depend on that, and lies 0.33 eV above the valence-band top. At the level (+1/0) the hole is localised on a pair of S that were 3.67 Å apart. Its energy is taken from the orbital that it empties, in the distorted cell with that orbital filled, since r²SCAN would spread it out, and moves with the valence-band top from r²SCAN to HSE06.", "At a charge of 0, it has 4 S at 2.28 to 2.43 Å, where Sc had 6 S at 2.47 to 2.79 Å (of which 2 S are now 3.17 to 3.21 Å away), and lies 0.4 Å off the site. At a charge of −1, with one unpaired electron and 43% of the atoms' spin on one Ga, it has 5 S at 2.38 to 2.74 Å, where Sc had 6 S at 2.47 to 2.79 Å (of which 1 S is now 3.13 Å away). At a charge of +2, it has 4 S at 2.22 to 2.30 Å, where Sc had 6 S at 2.47 to 2.79 Å (of which 2 S are now 3.01 to 3.69 Å away), and lies 0.9 Å off the site, and one S atom has moved 1.3 Å towards the defect's site, and two S have formed a bond of 2.10 Å. At a charge of −2, it has 5 S at 2.55 to 2.83 Å, where Sc had 6 S at 2.47 to 2.79 Å (of which 1 S is now 3.15 Å away). At a charge of +1 the defect has the localised hole. It is shared by two S, which close from 3.67 to 2.94 Å and hold 54% and 26% of its orbital.", "These energies put the crystal 13 meV per atom above its competing phases of other formulas, which is within the functional's error, so it is taken as level with them, which narrows the chemical potentials' range or fixes them.", "At a charge of +1 the defect can capture an electron from the conduction-band bottom, which frees 2.47 eV. The atoms then move, by 11.4 amu^½ Å in mass-weighted distance, and give 1.07 eV to phonons, so the emission peaks at 1.40 eV. Of that relaxation, 0.18 eV is the correction for the cell's size, mostly for the ions' polarisation beyond it. The motion and its forces are only those within the cell. By the forces that set off that motion, the phonons' mean energy is 25 meV, and so the Huang–Rhys factor is 43. That makes the band 0.38 eV wide at half its height in the cold, and 0.57 eV at 300 K. The two states' parabolas cross 0.46 eV up, which is the classical barrier to capture without light. Any error in HSE06's gap passes into these energies. Stiff modes rule the phonons' mean energy, and far softer ones the atoms' motion, so that Huang–Rhys factor can't be trusted. In our tests in GaN, this method's emission peaks were 0.15 to 0.9 eV too low.", "That near the conduction-band bottom, and at so high a charge, (−1/−2) may not lie in the gap at all, given the error of the correction for the cell's size.", "By this method a hole also traps itself in the perfect crystal, by 0.15 eV, so no more than the rest of its depth binds it to the defect.", "These numbers aren't settled, and are only for information. Counted from the valence-band top, the runs put the level (+2/+1) at 0.20 eV.", "The level (−1/−2) lies inside r²SCAN's own conduction band, and would leave the gap if it moved with that edge to HSE06's. The charge +1 is stable by only 0.13 eV, which is within this method's error, so it may not be stable at all. An electron that might trap itself beside it wasn't sought. This Ga has no valence electron left to give once the defect's charge is 0, so at +2 the further holes are on the host's atoms. Only the nearest neighbours are listed, so longer bonds may be left out. HSE06 often makes so wide a gap too narrow, by a few tenths of an eV or, in the widest, by over 2 eV, so levels may lie further from one edge or both than is given, and one just inside the true gap may be missed. The edges' error also passes into the formation energies of charged states, and of those with a shallow or localised carrier."]}, "run_times": {"this_property": ["Our DFT code, r²SCAN single point (18 atoms, 24 k-points): 8 s on 4 vCPUs (AMD EPYC).", "Our DFT code, HSE06 single point (18 atoms, 24 k-points): 2.7 min on 16 vCPUs (Intel Xeon).", "Our DFT code, r²SCAN single point with band energies (18 atoms, 81 k-points, bands at 4 k-points): 87 s on 4 vCPUs (Intel Xeon).", "Our DFT code, r²SCAN DFPT Γ-point phonons, permittivity and Born charges with their ground state (18 atoms, 40 k-points, further k-points of its own for the field's response): 88 s on 16 vCPUs (AMD EPYC).", "pydefect, finite-size charge corrections, 31 runs: 2 to 4 s each on 4 vCPUs, summing to 84 s.", "Its runs, timed or not, include those on the perfect crystal, and any on an element, but not those behind its hull of competing phases."]}}